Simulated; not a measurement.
{"formula": "ErNiSi3", "space_group": "Cmmm", "property": "relaxed structure and formation energy", "method": {"name": "r²SCAN", "program": "our DFT code", "known_error": "On compounds of trivalent lanthanides with 4f in the core in our tests, it missed measured volumes by 1.5% and five formation enthalpies by 0.1 eV per atom on average. Its competing phases and elements may have used one too. Put on one zero, their energies agreed within 0.13 meV per atom in nine of ten, but about one magnetic run in fifty ended in another state."}, "notes": ["A learned potential took the relaxation's first steps, and DFT finished it. No distortion of lower symmetry was looked for, except any that an order of spins or orbitals brings, so the crystal may be unstable against one.", "The hull is built from a list of measured and predicted phases of these elements, in the same method. Most of those were relaxed by a learned potential and then loosely by DFT, which in a few left the potential's cell as it was.", "The states at the Fermi level are averaged over about 0.1 eV.", "A label such as Si1 counts that element's sites, in the structure's order.", "Our list of phases has no other structure of this formula, so none was compared.", "Er is calculated as trivalent, with its 4f electrons held in the core, so their moment and levels are left out. Its PAW file is pslibrary's, regenerated with an added f projector that was set by agreement with VASP."], "values": {"formation_energy_eV_per_atom": -0.71, "energy_above_hull_meV_per_atom": 0, "band_gap_eV": 0.0, "states_at_fermi_level_per_eV_per_atom": 0.24, "unenhanced_sommerfeld_coefficient_mJ_per_K2_per_mol_of_atoms": 0.56, "density_g_per_cm3": 6.47, "volume_Å3_per_atom": 15.92, "magnetic_order_without_4f_moments": "none", "dimensions_of_bonding": 3, "is_polar": false, "nearest_neighbours_Å": {"Ni–Si": 2.24, "Er–Si": 2.95}, "neighbours": {"Er": "10 Si (4 at 2.95, 4 at 3.05 and 2 at 3.07 Å) and 4 Ni at 3.02 Å", "Ni": "5 Si (1 at 2.24, 2 at 2.25 and 2 at 2.26 Å) and 4 Er at 3.02 Å", "Si1": "2 Ni at 2.26 Å, 1 Si at 2.35 Å and 2 Er at 3.05 Å [4 more Si at 2.76 Å]", "Si2": "2 Ni at 2.25 Å, 1 Si at 2.35 Å and 2 Er at 3.05 Å [4 more Si at 2.76 Å]", "Si3": "1 Ni at 2.24 Å, 2 Si at 2.37 Å and 6 Er (4 at 2.95 and 2 at 3.07 Å)"}, "shortest_distances_of_other_pairs_Å": {"Er–Er": 3.9, "Ni–Ni": 3.9}, "lowest_mixture_of_other_formulas": [{"formula": "ErNiSi2", "space_group": "Cmcm", "share_of_atoms": 0.8, "formation_energy_eV_per_atom": -0.867, "structure_is_from": "the Materials Project"}, {"formula": "Si", "share_of_atoms": 0.2}], "energy_above_that_mixture_meV_per_atom": -16}, "measured": ["Measured at 295 K: a = 3.915 Å, b = 20.948 Å and c = 3.931 Å (Kończyk et al., Acta Crystallographica E, 2005; COD 2207684). The relaxed volume is 1.2% smaller. In the measured cell, the relaxed fractional coordinates put every atom within 0.02 Å of its measured place.", "The measured magnetic order of its Er atoms is antiferromagnetic, from the bulk magnetisation, at low temperature (quoted by Tartaglia et al., Physical Review B, 2019). The calculation holds the 4f electrons of Er in the core, and so leaves out their moments.", "The measured Néel temperature of its Er atoms is 3.5 K, from the bulk magnetisation (quoted by Tartaglia et al., Physical Review B, 2019). The calculation holds the 4f electrons of Er in the core, and so leaves out their moments.", "A real order can be non-collinear, or repeat over a longer distance than any of the few arrangements that are calculated.", "Measured: volume 16.12 Å³/atom (295 K, diffraction)."], "structure": {"cell": {"a": 3.899, "b": 20.847, "c": 3.918}, "sites": [["Er", "4i", 0, 0.1688, 0], ["Ni", "4j", 0, 0.3894, 0.5], ["Si", "4i", 0, 0.4436, 0], ["Si", "4j", 0, 0.0565, 0.5], ["Si", "4j", 0, 0.2822, 0.5]], "relaxed_in": "r²SCAN", "before_relaxation": {"source": "a measured one from the Crystallography Open Database", "space_group": "Cmmm", "cell": {"a": 3.915, "b": 20.948, "c": 3.931}, "sites": [["Er", "4i", 0, 0.1688, 0], ["Ni", "4j", 0, 0.3894, 0.5], ["Si", "4i", 0, 0.4442, 0], ["Si", "4j", 0, 0.056, 0.5], ["Si", "4j", 0, 0.2821, 0.5]]}}, "notes_on_the_results": {"notes": ["The formation energy is relative to hcp Er (with weak ferromagnetic 5d moments in r²SCAN; another order or stacking of that metal may lie slightly lower), ferromagnetic fcc Ni and diamond Si.", "The relaxed crystal is itself among the listed phases, one from the Materials Project, and the Materials Project or the COD lists a sample in its space group.", "Formation energies here have false steps from one lanthanide to the next. The energy above the hull mostly cancels these steps. These calculations overstate the lanthanides' contraction. In our r²SCAN tests against measured cells, insulators' volumes were typically 2% too large with Pr or Nd and 1 to 2% too small with Dy to Tm, against 0.5% too large with Y, La or Lu.", "No lower state came from starting with parallel spins."]}, "run_times": {"relaxation_and_ground_state": ["Our DFT code, r²SCAN single point, 5 runs (10 atoms): from 10 s (243 k-points, light settings) to 17 s (640 k-points) on 4 vCPUs (AMD EPYC), summing to 66 s.", "Our DFT code, r²SCAN relaxation, 2 runs (10 atoms): 10 s (240 k-points, 5 steps) and 11 s (640 k-points, 4 steps) on 16 vCPUs (AMD EPYC).", "Our DFT code, r²SCAN single point with band energies (10 atoms, 280 k-points, bands at 270 k-points): 12 s on 16 vCPUs (AMD EPYC).", "Together these used 13 vCPU-minutes."]}}